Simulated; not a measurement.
{"material": "amorphous Si₆₁Sr₂₀Al₁₉ oxide", "nominal_atomic_percent": {"Al": 7.02, "O": 63.03, "Si": 22.55, "Sr": 7.39}, "how_its_cells_were_made": "The learned potential PET-MAD-S 1.6 cooled 6 melts of about 101 atoms (starting temperature 3800 to 4500 K) at 84 to 98 K/ps, with its pressure corrected to DFT's, to 45% of their starting temperature, and then to 300 K in a few ps. VASP, in r²SCAN+rVV10 without spin, then relaxed each glass's atoms and volume at 0 K. Springs kept the hot anions from pairing. So fast a quench leaves more disorder than a real glass has, and the composition may really crystallise or unmix.", "cell": "Number 6 of 6. One cell's values scatter about the glass's.", "atoms_in_the_cell": {"Al": 6, "O": 63, "Si": 23, "Sr": 8}, "structure": {"method": "A learned potential's quench, last relaxed in r²SCAN+rVV10 by our DFT code.", "cubic_cell_side_angstrom": 11.437, "positions_angstrom": {"Al": [[6.2, 7.0, 10.99], [2.74, 10.34, 1.4], [10.03, 8.09, 8.05], [10.13, 9.38, 3.34], [1.15, 5.19, 0.39], [10.62, 1.72, 6.77]], "O": [[6.55, 7.7, 3.36], [1.17, 10.95, 0.89], [3.06, 0.85, 4.92], [2.71, 9.69, 4.88], [9.0, 6.84, 8.72], [7.19, 9.96, 2.01], [3.77, 9.99, 0.05], [0.58, 1.47, 7.79], [2.11, 7.2, 4.22], [9.25, 9.56, 7.56], [5.43, 0.93, 10.72], [10.27, 5.39, 4.8], [6.69, 8.07, 9.72], [10.25, 10.78, 2.28], [9.45, 1.89, 8.15], [7.24, 7.36, 0.91], [6.14, 5.28, 10.93], [7.57, 2.94, 6.78], [3.66, 6.35, 6.11], [4.95, 10.85, 5.83], [6.9, 2.19, 9.15], [4.26, 8.8, 9.2], [0.32, 6.64, 11.26], [2.68, 2.58, 2.88], [1.35, 6.52, 8.82], [2.09, 8.38, 10.53], [6.95, 4.2, 4.55], [11.27, 4.06, 0.4], [3.5, 0.15, 2.43], [2.74, 10.89, 7.29], [2.42, 4.88, 10.63], [7.14, 1.82, 3.09], [0.99, 0.58, 3.28], [0.1, 1.9, 10.26], [2.6, 8.93, 2.38], [11.17, 8.53, 9.32], [3.43, 4.84, 8.29], [9.18, 3.55, 3.27], [2.15, 4.99, 1.82], [2.65, 2.1, 9.5], [7.99, 11.4, 10.16], [4.52, 7.41, 0.05], [10.53, 7.37, 6.5], [10.28, 4.96, 7.36], [10.57, 2.85, 5.49], [6.97, 4.3, 2.02], [7.49, 10.98, 6.18], [7.78, 5.53, 6.69], [0.31, 9.0, 3.78], [5.39, 4.42, 6.68], [8.37, 4.26, 8.94], [10.13, 0.16, 6.22], [5.91, 11.35, 8.34], [9.07, 8.15, 2.64], [2.8, 4.7, 4.31], [9.13, 2.6, 11.3], [5.34, 6.64, 8.05], [6.11, 8.97, 7.24], [1.13, 5.6, 6.12], [10.94, 1.55, 1.31], [0.39, 3.82, 3.4], [9.18, 9.54, 4.84], [0.95, 3.92, 8.67]], "Si": [[0.82, 7.53, 10.02], [1.95, 4.02, 3.08], [10.99, 5.86, 6.21], [1.89, 8.76, 3.81], [9.07, 10.43, 6.18], [8.13, 2.76, 8.31], [2.01, 5.05, 9.08], [2.39, 5.99, 5.19], [3.68, 8.56, 10.74], [5.63, 8.16, 8.55], [3.24, 10.9, 5.82], [8.86, 5.45, 7.97], [6.9, 4.24, 6.15], [10.71, 2.59, 0.07], [0.15, 0.2, 1.93], [7.49, 8.38, 2.18], [6.62, 0.64, 9.7], [1.15, 2.33, 9.03], [7.52, 3.38, 3.19], [2.55, 1.05, 3.39], [6.12, 10.57, 6.93], [10.45, 3.82, 4.24], [4.44, 5.59, 7.28]], "Sr": [[5.21, 6.0, 2.19], [4.7, 3.39, 10.35], [8.46, 4.92, 0.19], [10.25, 11.23, 9.26], [5.8, 11.25, 3.49], [8.34, 7.19, 4.85], [3.51, 11.35, 9.42], [8.29, 0.61, 1.15]]}}, "density": {"method": "The volume that VASP's r²SCAN+rVV10 gave after the learned potential's quench.", "known_error": "It was 4% from the measured density (root mean square) in 45 oxide glasses and dense films.", "g_per_cm3": 2.79}, "thermal_conductivity": {"method": "Calculated by the harmonic theory of Allen and Feldman, in r²SCAN+rVV10 without spin, by our plane-wave PAW DFT code. That relaxed the cell's atoms again at its volume, to 0.003 eV/Å, and found its force constants by perturbation theory, at 500 eV and Γ. They were interpolated to 4×4×4 wavevectors, with the long-ranged forces of the Born charges. A mode's diffusivity sums its couplings to the others by the heat flux, and we gave that sum's delta function a Gaussian's standard deviation of 1.4 meV, which is four spacings of the lower half of the modes. The modes have Bose–Einstein statistics, and the structure is frozen at every temperature. Anharmonicity, the long free paths of sound waves, any electrons' heat and a film's interfaces are left out.", "known_error": "It usually reads low, and it failed its check on films. For about 55 bulk oxide glasses at room temperature, it gave a median 0.8 of the measured value, and 0.65 to 1.1 for eight in ten. About a quarter of those were measured as diffusivities, which we multiplied by our own heat capacities. For 19 oxide and nitride films the median was 0.8 too, but that range was 0.5 to 1.6, and it predicted the changes between one laboratory's films no better than assuming none. In–Zn and In–Ga–Zn oxides read 0.45 to 0.75, and no oxide of Hf or Zr could be checked. Other temperatures are nearly unchecked, and the cold values can be much lower still, as Si₃N₄'s was at 100 K.", "at_300_k_w_per_m_k": 0.746, "along_x_y_and_z_at_300_k_w_per_m_k": [0.727, 0.777, 0.734], "by_temperature_w_per_m_k": {"100 K": 0.406, "150 K": 0.539, "200 K": 0.631, "250 K": 0.697, "300 K": 0.746, "400 K": 0.814, "500 K": 0.857, "600 K": 0.885}}, "dielectric_response": {"method": "Perturbation theory in r²SCAN+rVV10 by our DFT code, on a shifted 2×2×2 mesh, with the ions' part from the harmonic modes at Γ. One soft mode can dominate that part in a cell.", "known_error": "These weren't themselves checked against measurements. In 356 oxide cells both constants were a median 2% above those of a method in VASP, whose static constant erred by about 25% against measured oxides. That one was 1.6 to 1.8 times too high for five of nine films with much La or Zr, and only 0.4 to 0.6 of the four highest measured constants, those of Nb₂O₅, SrTa₂O₆, LaLuO₃ and a bismuth borate.", "electronic_dielectric_constant": 2.37, "static_dielectric_constant": 6.19, "mean_born_charges_e": {"Al": 2.6, "O": -1.68, "Si": 3.09, "Sr": 2.4}}, "run_times": ["r²SCAN+rVV10 relaxation, perturbation theory with a field and Allen–Feldman sums in our DFT code (100 atoms): 467 s on 16 vCPUs (AMD EPYC)."]}